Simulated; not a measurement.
{"formula": "KCu4Sb2", "space_group": "R-3m", "property": "plasma frequency and Fermi velocity", "method": {"name": "r²SCAN", "program": "The DFT code and BoltzTraP2 26.3.1", "known_error": "In our tests on 28 metals, its plasma frequencies missed the measured ones by 13% in the median and were mostly too high, most of all in the magnets Fe and FeSn, at 1.7 and 2.6 times the measured."}, "notes": ["BoltzTraP2 interpolated the bands from 8636 irreducible k-points. The sums over the Fermi surface are at 300 K, without spin–orbit coupling. The plasma frequency is Drude's, unscreened. All electrons are taken to have one mean free path λ, which isn't calculated. Correlations that make electrons heavier are left out."], "values": {"plasma_frequency_eV": 4.24, "rms_fermi_velocity_1e5_m_per_s": 7.69, "resistivity_times_mean_free_path_1e-16_ohm_m2": 22.8, "lowest_plasma_frequency_eV": 0.33, "highest_plasma_frequency_eV": 5.19, "resistivity_times_mean_free_path_along_best_axis_1e-16_ohm_m2": 15.3, "resistivity_times_mean_free_path_along_worst_axis_1e-16_ohm_m2": null}, "structure": {"cell": {"a": 4.264, "c": 27.53}, "sites": [["K", "3a", 0, 0, 0], ["Cu", "6c", 0, 0, 0.1442], ["Cu", "6c", 0, 0, 0.454], ["Sb", "6c", 0, 0, 0.2411]], "relaxed_in": "r²SCAN", "starting_structure": "a calculated one from the Materials Project"}, "ground_state": {"method": "r²SCAN", "program": "dft", "energy_above_hull_meV_per_atom": 6, "magnetic_order": "none"}, "notes_on_the_results": {"notes": ["The plasma frequency is 5.19 eV in the ab plane and 0.33 along c, with a root mean square of 4.24. On their own k-mesh, these sums have 0.24 states per eV and atom at the Fermi level.", "The resistivity times λ is 15.3 × 10⁻¹⁶ Ω m² in the ab plane and 2500 along c, with a harmonic mean of 22.8. A product of over 999 isn't given as a value, since it is only rough, and the k-mesh's noise can make it far too low."]}, "run_times": {"this_property": ["r²SCAN single point with band energies, 2 runs (7 atoms, 392 k-points): 13 s (bands at 66 k-points) and 20 s (bands at 169 k-points) on 4 vCPUs (AMD EPYC).", "r²SCAN single point with band energies, 16 runs (7 atoms, 392 k-points): from 10 s (bands at 320 k-points) to 31 s (bands at 1,440 k-points) on 16 vCPUs (AMD EPYC), summing to 5.1 min.", "BoltzTraP2, band interpolation and Boltzmann transport, 5 runs (7 atoms, 5 bands): from 6 s (66 irreducible k-points) to 55 s (3,000 irreducible k-points) on 4 vCPUs (AMD EPYC), summing to 88 s.", "BoltzTraP2, band interpolation and Boltzmann transport (7 atoms, 5 bands, 8,636 irreducible k-points): 5.2 min on 32 vCPUs (AMD EPYC).", "Together these used 4.2 vCPU-hours."]}}